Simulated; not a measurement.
{"formula": "Mg2Cr3VS8", "space_group": "R-3m", "property": "a calculation that gave no result", "of": {"calculation": "a calculation of field gradients", "settings": {"element": "V", "spin_orbit": false}}, "method": {"name": "a calculation of field gradients, for the crystal as relaxed in r²SCAN", "program": "dft"}, "notes": ["The remaining notes are on the crystal's structure and ground state.", "r²SCAN can choose the wrong magnetic order, or give one to a crystal that really has none."], "caution": "The crystal's structure or ground state is in some doubt; see the notes after the results.", "structure": {"cell": {"a": 7.219, "c": 17.659}, "sites": [["Mg", "6c", 0, 0, 0.3754], ["Cr", "9d", 0.5, 0, 0.5], ["V", "3a", 0, 0, 0], ["S", "6c", 0, 0, 0.2375], ["S", "18h", 0.1509, 0.8491, 0.0883]], "relaxed_in": "r²SCAN", "starting_structure": "a calculated one from the Materials Project"}, "ground_state": {"method": "r²SCAN", "program": "dft", "energy_above_hull_meV_per_atom": 19, "magnetic_order": "ferromagnetic", "kind_of_order_is_decided_in_this_method": false}, "notes_on_the_results": {"notes": ["The electrons settled in another state when they were calculated again.", "The remaining notes are on the crystal's structure and ground state.", "The magnetic order is undecided, since an order that lay near or below parallel spins in rougher runs has no final run on this structure.", "A distortion to a lower symmetry strains the crystal by up to 0.6% and shifts atoms by up to 0.02 Å, which is averaged out in the structure that is given.", "Without a U, the gap in r²SCAN of a compound with moments on an open d shell can be several times too narrow."]}, "run_times": {"this_calculation": ["r²SCAN single point with electric field gradients, 2 runs (28 atoms, 256 k-points, spin-polarised): 4.6 to 6.2 min each on 16 vCPUs (AMD EPYC)."]}}